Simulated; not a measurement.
{"material": "P6/mmm NbB₂(0001) on P6₃/mmc Re(0001)", "family": "joints between two conductors", "design": {"substrate": "Re", "film": "NbB2", "fit": 1}, "method": "One abrupt interface between two stoichiometric slabs in vacuum, at 0 K, with the film strained to the substrate. Indices are on the axes of each space group's standard setting. Each crystal was relaxed beforehand in r²SCAN+rVV10 in VASP. The learned potential PET-MAD ranked its faces and endings, and with D3 chose the arrangement, and but for magnetic metals and some other magnets set the film's thinning and inner displacements and each slab's far face, which DFT holds as they are. r²SCAN+rVV10 in our DFT code (PAW, 480 eV, dipole correction) relaxed up to 6 Å on each side of the interface, and the same atoms of each slab alone, for up to three pairs of endings. The values are those of the pair with the highest work of separation less the cost of its two cuts, which is the potential's less what the bare slabs gain in DFT.", "check_against_measurements": {"summary": "The works were compared with published values for 30 pairs. The 6 pairs of solid elements, whose values rest on estimated surface energies, were 0.27 J/m² off (root mean square), but the 24 of a metal on a carbide, nitride or boride, mostly measured as liquid drops and then raised by 28% (the median by which the solid metals' calculated surface energies exceed their liquids' measured surface tensions), were 1.3 J/m² too high on average, and their differences hardly beat predicting none (1.15 against 1.26 J/m²). The work functions of 41 faces, nearly all of elements, were 0.31 eV off, and 0.11 eV too low on average. Works between other compounds, and the distance, are unchecked. About a fifth of the library was added after this comparison: most of its magnets, ordered alloys and semimetals, every crystal of over 24 atoms, and those with Pr, Nd or a noble gas.", "properties": {"work of separation": {"bar": "missed, with an error in a change of 1.18 J/m², against a bar of 0.45 and 1.44 for predicting no change", "least_change_taken_as_resolved": "1.45 J/m²"}, "contact potential": {"bar": "missed, with an error in a change of 0.41 eV, against a bar of 0.30 and 0.82 for predicting no change", "least_change_taken_as_resolved": "0.45 eV"}}}, "warnings": ["Nothing tests how far the two crystals would react in time, or whether this interface could be grown. Other faces, endings or oxygen contents can give very different values."], "substrate": {"formula": "Re", "space_group": "P6_3/mmc", "lattice_lengths_A": [2.751, 2.751, 4.448], "face": "(0001)", "cells_in_the_ending": 1, "outer_planes_before_relaxing": "Re, Re at 2.2 Å", "bare_work_function_eV": 5.09}, "film": {"formula": "NbB2", "space_group": "P6/mmm", "lattice_lengths_A": [3.098, 3.098, 3.32], "face": "(0001)", "cells_in_the_ending": 1, "outer_planes_before_relaxing": "Nb, B₂ at 1.7 Å", "on_the_relaxed_bare_face": "each element's outermost atom lies at a depth of 0.0 Å for Nb and 1.4 Å for B", "note": "The lattice lengths are the unstrained crystal's, and the bare levels the strained film's.", "bare_work_function_eV": 4.58}, "fit": "3 cells of NbB₂(0001) on 4 of Re(0001), with [01-10] along [11-20], in 26.2 Å² and 60 atoms; the film is strained by +2.5% and +2.5% in the plane and −1.4% along its normal", "values": {"work_of_separation_J_per_m2": 5.52, "shortest_distance_across_A": 2.62, "contact_potential_eV": -0.51}, "standard_errors": {}, "definitions": {"work_of_separation_J_per_m2": "The energy to part the interface into two relaxed slabs, with the film still strained.", "shortest_distance_across_A": "The shortest distance between an atom of the substrate and one of the film.", "contact_potential_eV": "The film's work function less the substrate's, on the bare faces that join."}, "search": ["the learned potential PET-MAD, with D3's dispersion, relaxed 32 placings of 2 pairs of endings, and has a work of separation of 5.99 J/m² for this one", "Re ends, before relaxing and in one cell of its face, in Re, Re at 2.2 Å", "NbB₂ ends, before relaxing and in one cell of its face, in Nb, B₂ at 1.7 Å"], "other_endings": ["in the same DFT with NbB₂ ending in B₂, Nb at 1.7 Å, which ranks 0.56 J/m² behind: contact potential +1.28 eV and work of separation 4.92 J/m², with a bare work function of 6.37 eV for NbB₂ and B–Re nearest across (its joined cell's furthest atom, of B, moved 0.26 Å)"], "bonding": "shortest distance across 2.62 Å (Nb–Re, the film's atom first); contacts within 1.17 times their covalent radii and 0.7 Å of both atoms' shortest: Nb–Re 42.0 per nm² at 2.62–3.32 Å", "structure": {"cell_A": [[5.502, 0.0, 0.0], [-2.751, 4.765, 0.0], [0.0, 0.0, 38.4]], "symbols": "Re Re Re Re Re Re Re Re Re Re Re Re Re Re Re Re Re Re Re Re Re Re Re Re B B Nb B B Nb B B Nb B B Nb B B Nb B B Nb B B Nb B B Nb B B Nb B B Nb B B Nb B B Nb", "substrate_atoms": 24, "positions_from_the_learned_potential_A": [[-0.0, 1.59, 6.82], [1.38, 0.79, 8.94], [0.0, 1.59, 11.2], [1.38, 0.79, 13.42], [0.0, 1.59, 15.65], [1.32, 0.68, 17.84], [-1.38, 3.97, 6.82], [-0.0, 3.18, 8.94], [-1.38, 3.97, 11.2], [0.0, 3.18, 13.42], [-1.36, 3.95, 15.64], [0.13, 3.18, 17.84], [2.75, 1.59, 6.82], [4.13, 0.79, 8.94], [2.75, 1.59, 11.2], [4.13, 0.8, 13.42], [2.73, 1.59, 15.65], [4.07, 0.9, 17.84], [1.38, 3.97, 6.82], [2.75, 3.18, 8.94], [1.38, 3.97, 11.2], [2.75, 3.18, 13.41], [1.39, 3.99, 15.65], [2.75, 3.17, 17.87], [-1.85, 4.75, 31.58], [-0.01, 1.57, 31.58], [1.82, 1.57, 29.99], [-1.85, 4.75, 28.33], [-0.01, 1.57, 28.33], [1.82, 1.57, 26.7], [-1.85, 4.75, 25.06], [-0.01, 1.57, 25.06], [1.82, 1.57, 23.42], [0.91, 0.0, 21.76], [-0.01, 1.57, 21.74], [1.86, 1.64, 20.22], [3.65, 1.57, 31.58], [2.74, 3.16, 31.58], [-0.93, 3.16, 29.99], [3.66, 1.57, 28.33], [2.74, 3.16, 28.33], [-0.93, 3.16, 26.7], [3.66, 1.57, 25.06], [2.74, 3.16, 25.06], [-0.93, 3.16, 23.42], [3.67, 1.55, 21.76], [2.74, 3.16, 21.8], [-1.0, 3.16, 20.23], [0.9, 3.16, 31.58], [-0.01, 4.75, 31.58], [1.82, 4.75, 29.99], [0.9, 3.16, 28.33], [-0.01, 4.75, 28.33], [1.82, 4.75, 26.7], [0.91, 3.16, 25.06], [-0.01, 4.75, 25.06], [1.82, 4.75, 23.42], [0.88, 3.16, 21.76], [-0.02, 4.75, 21.74], [1.85, 4.68, 20.23]], "relaxed_positions_A": [[-0.0, 1.59, 6.82], [1.38, 0.79, 8.94], [0.0, 1.59, 11.2], [1.37, 0.79, 13.38], [0.0, 1.58, 15.65], [1.32, 0.67, 17.81], [-1.38, 3.97, 6.82], [0.0, 3.18, 8.94], [-1.38, 3.97, 11.2], [0.0, 3.17, 13.38], [-1.35, 3.94, 15.66], [0.15, 3.16, 17.83], [2.75, 1.59, 6.82], [4.13, 0.79, 8.94], [2.75, 1.59, 11.2], [4.13, 0.79, 13.38], [2.73, 1.58, 15.65], [4.05, 0.9, 17.81], [1.38, 3.97, 6.82], [2.75, 3.18, 8.94], [1.38, 3.97, 11.2], [2.75, 3.17, 13.37], [1.39, 3.99, 15.65], [2.76, 3.17, 17.86], [-1.84, 4.76, 31.54], [-0.0, 1.58, 31.53], [1.83, 1.58, 29.94], [-1.84, 4.76, 28.29], [-0.0, 1.59, 28.29], [1.83, 1.59, 26.65], [-1.84, 4.76, 25.02], [-0.0, 1.59, 25.02], [1.83, 1.59, 23.41], [0.92, 0.01, 21.74], [-0.0, 1.59, 21.72], [1.87, 1.64, 20.19], [3.66, 1.59, 31.54], [2.75, 3.17, 31.53], [-0.92, 3.17, 29.94], [3.66, 1.59, 28.29], [2.75, 3.17, 28.29], [-0.92, 3.18, 26.65], [3.67, 1.59, 25.02], [2.75, 3.18, 25.02], [-0.92, 3.18, 23.4], [3.67, 1.58, 21.74], [2.75, 3.18, 21.76], [-0.98, 3.19, 20.19], [0.91, 3.17, 31.54], [-0.0, 4.76, 31.53], [1.83, 4.76, 29.94], [0.91, 3.17, 28.29], [-0.0, 4.76, 28.29], [1.83, 4.76, 26.65], [0.92, 3.18, 25.02], [-0.0, 4.76, 25.02], [1.83, 4.76, 23.4], [0.9, 3.18, 21.74], [-0.0, 4.77, 21.73], [1.86, 4.71, 20.19]], "largest_force_eV_per_A": 0.076}, "run_times": ["structure search with the learned potential PET-MAD and D3 (60 atoms): 105 s on 16 vCPUs (AMD EPYC).", "r²SCAN+rVV10 relaxation of a slab in our DFT code, 5 runs (24 to 60 atoms): 31 to 167 s each on 16 vCPUs (AMD EPYC, Intel Xeon).", "r²SCAN+rVV10 single point of a slab in our DFT code, 5 runs (24 to 60 atoms): 25 to 137 s each on 16 vCPUs (AMD EPYC)."]}